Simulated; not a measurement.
{"formula": "BaRhIn3Sn", "space_group": "Pmma", "property": "Mössbauer parameters", "of": {"nucleus": "119Sn"}, "method": {"name": "r²SCAN", "program": "dft", "known_error": "In our tests its isomer shifts missed 27 measured ones by 0.12 mm/s on average, and its splittings were typically a quarter off, and too large for tin(II)."}, "notes": ["The parameters are for atoms at rest. Velocities are for the γ ray of 23.87 keV. The splitting has the sign of eQVzz, for the excited level's tabulated quadrupole moment Q of −132 mb (Stone, IAEA, INDC(NDS)-0833, 2021).", "The isomer shift is against CaSnO₃ or SnO₂, from the density at the nucleus by a straight line that is fitted to the measured shifts of 27 sites. How well it ranks similar crystals hasn't been tested.", "Spin–orbit coupling is left out, which can move the gradients at and beside In and Sn. In our tests it moved some heavy elements' by next to nothing, and Bi's in Bi₂Se₃ by over half."], "structure": {"cell": {"a": 8.753, "b": 4.44, "c": 8.043}, "sites": [["Ba", "2e", 0.25, 0, 0.3963], ["Rh", "2e", 0.25, 0, 0.8301], ["In", "2a", 0, 0, 0], ["In", "4j", 0.0725, 0.5, 0.708], ["Sn", "2f", 0.25, 0.5, 0.0574]], "relaxed_in": "r²SCAN", "starting_structure": "a calculated one, made by putting other elements into a structure from the Materials Project or the Crystallography Open Database and relaxing it with the learned potential PET-OMat"}, "values": {"sites": {"Sn": {"isomer_shift_mm_per_s": 2.09, "quadrupole_splitting_mm_per_s": -0.6, "Vzz_1e21_V_per_m2": 7.22, "asymmetry": 0.19, "Vzz_axis": "along a"}}}, "ground_state": {"method": "r²SCAN", "program": "dft", "energy_above_hull_meV_per_atom": 56, "magnetic_order": "none"}, "notes_on_the_results": {"notes": ["By Löwdin's projections, Sn's valence shell holds 1.34 s and 2.60 p electrons, of which the p orbital along the axis of Vzz holds 0.82 electrons, and the two across it 0.89 each on average. These counts move charge from anions to cations, so they compare only between sites with like neighbours, and to about 0.03 electron. In our tests an imbalance of under 0.2 electron followed the gradient poorly. In a few test crystals an s electron was worth about +3.6 mm/s of shift, and a p electron −0.4."]}, "run_times": {"this_property": ["r²SCAN single point with electric field gradients, 2 runs (12 atoms): 12 s (300 k-points) and 20 s (600 k-points) on 16 vCPUs (AMD EPYC).", "r²SCAN single point (12 atoms, 300 k-points): 16 s on 16 vCPUs (AMD EPYC).", "Together these used 13 vCPU-minutes."]}}